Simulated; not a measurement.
{"formula": "Rb2AuF5", "space_group": "P4/mmm", "property": "band gap", "method": {"name": "HSE06, without phonons or spin–orbit coupling, but for the values that name the coupling", "program": "dft", "known_error": "In our one test on a compound with trivalent Cu, Ag or Au, the mixed-valent AgO, HSE06's gap was a few tenths of an eV narrower than the measured one, though it often overstates other metals' gaps between d levels."}, "notes": ["The change that spin–orbit coupling makes to the gap is from HSE06 made self-consistent with it."], "caution": "The crystal's structure or ground state is in some doubt; see the notes after the results.", "values": {"band_gap_eV": 2.15, "gap_type": "direct", "valence_top_at": "A", "conduction_bottom_at": "A", "least_direct_gap_eV": 2.15, "band_gap_with_spin_orbit_eV": 2.21, "least_direct_gap_with_spin_orbit_eV": 2.21}, "structure": {"cell": {"a": 5.779, "c": 4.911}, "sites": [["Rb", "2e", 0, 0.5, 0.5], ["Au", "1a", 0, 0, 0], ["F", "1b", 0, 0, 0.5], ["F", "4j", 0.2394, 0.2394, 0]], "relaxed_in": "r²SCAN", "starting_structure": "a guess, made by putting other elements into a known structure and scaling its cell"}, "ground_state": {"method": "r²SCAN", "program": "dft", "energy_above_hull_meV_per_atom": 86, "band_gap_eV": 0.65, "band_gap_with_spin_orbit_eV": 0.67, "magnetic_order": "none"}, "notes_on_the_results": {"notes": ["In hindsight, the test on AgO probably shows no error of HSE06's.", "The remaining notes are on the crystal's structure and ground state.", "The crystal's relaxation moved far from the starting structure."]}, "run_times": {"this_property": ["HSE06 single point with band energies, 2 runs (8 atoms): 14 s (36 k-points, bands at 1 k-point) and 15 s (108 k-points, bands at 3 k-points) on 16 vCPUs.", "HSE06+SOC single point with band energies (8 atoms, 36 k-points, bands at 1 k-point): 34 s on 16 vCPUs (Intel Xeon).", "Together these used 17 vCPU-minutes."]}}